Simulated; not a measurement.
{"title": "HF breaking the Si–O back bond of (*O)₂SiF₂, with H₂O as the proton's relay, on amorphous SiO₂ with 1.4 free OH per nm² (after 1 HF), at site 1", "sort": "cleavage of a back bond", "process": "chemical etching, by neutral molecules or atoms in a vacuum, with no ions, light or solvent", "equation": "(*O)₂SiF₂ + HF(g) + H₂O(g) → (*O)SiF₃ + *OH + H₂O(g)", "notation": "A star marks an atom that is bound to the rest of the solid, a dot a dangling bond, and (g) one molecule or atom in the gas.", "surface": "amorphous SiO₂ with 1.4 free OH per nm². On the reacting Si atom, F took the place of OH. The surface had already been through (*O)₃SiF + HF(g) → (*O)₂SiF₂ + *OH. Each earlier step gave the lowest such product that a search found, whatever its barrier. The values are those of this slab's site 1 alone, and a glass's other sites can differ widely, even with the same formula.", "molecules": ["HF, hydrogen fluoride", "H₂O, water"], "series": [{"series": "A molecule breaks one of a surface atom's bonds (the etchant: HF; the surface: amorphous SiO₂ with 1.4 free OH per nm²; the site: 1; the bond: to *O (a back bond); the atom's end groups: F₂; the atom's bonds to the solid: 2; the earlier steps: 1 × HF)", "what_changes": "the proton's relay", "here": "H₂O"}, {"series": "A molecule breaks one of a surface atom's bonds (the etchant: HF; the proton's relay: H₂O; the atom's end groups: F₂; the atom's bonds to the solid: 2; the earlier steps: 1 × HF; the kind of bond: one to the solid)", "what_changes": "the surface and its site, and where an atom has unlike bonds the one that breaks", "here": "amorphous SiO₂ with 1.4 free OH per nm²; site 1; (*O)₂SiF₂; bond to *O (a back bond)"}, {"series": "A molecule breaks one of a surface atom's bonds (the etchant: HF; the proton's relay: H₂O; the surface: amorphous SiO₂ with 1.4 free OH per nm²; the site: 1; the atom's end groups at first: F; the kind of bond: one to the solid; the earlier steps' gas: HF)", "what_changes": "the number of earlier steps on that atom", "here": "1, (*O)₂SiF₂, bond to *O (a back bond)"}], "method": {"slab": "The slab was cut from a glass that the learned potential PET-MAD-S 1.6 quenched from the melt, and that r²SCAN+rVV10 relaxed to zero stress. Its lower part is held, and the cut bonds there are capped with H or OH. That potential chose which silanols to condense, and annealed the top, and r²SCAN+rVV10 then chose among several forms. For this record DFT relaxed all but the 34 held atoms of the slab's 96 (Si₂₉H₈O₅₇F₂), in a periodic cell of 12.05 by 12.04 Å at 91° (1.45 nm²) that is 25 Å high. The cell's sides and the held atoms' places were set beforehand, with our DFT code, another plane-wave PAW code.", "dft": "Plane-wave PAW DFT in VASP 6.6.1, with a cutoff of 500 eV, the Γ point alone, Gaussian smearing of 0.01 eV and a dipole correction. Each gas is one molecule in a box, at the same cutoff. The PAW datasets are VASP's F_GW_new, H_GW, O_GW_new and Si, whose projectors are applied in real space on slabs. Structures were converged on r²SCAN+rVV10's own forces, to 0.03 eV/Å unless a doubt says otherwise, by our optimiser, in which a learned potential only chooses the next point. Each energy is then a single point from a fresh start, with its total moment held at a whole number. Where a closed shell on a slab had orbitals that polarise easily, or a narrow gap, a start with opposed moments was tried too, and a triplet if that won, if the gap was narrow or, in r²SCAN+rVV10, if one atom had filled and empty levels close together. A molecule with a small gap was tried at other total moments. Other methods began from r²SCAN+rVV10's moments, and on a slab kept an open shell's total. The lowest state is given, and that search can miss a lower one. The values in HSE06-D3(BJ), rev-vdW-DF2 and RPBE are such single points on r²SCAN+rVV10's structures, and not those methods' own minima or saddles. RPBE has no dispersion term, so can put a state that dispersion binds, as it does a large adsorbed molecule, far too high. Short launches in RPBE start each run, seed its spins, and print the charges of r²SCAN+rVV10's orbitals, which they then hold still. Their energies and forces, of which VASP can warn, aren't used. HSE06's exact exchange is on VASP's coarser grid (PRECFOCK = Fast), which by an estimate puts about 1% of such cases off by 0.02 to 0.05 eV, or over 10% of a small value.", "search": "Paths were searched with the potential PET-MAD (PET-MAD-S 1.6, learned from r²SCAN without spin), with D3(BJ) added. From 2 choices of reacting atoms it relaxed 166 poses with the bonds half made, tried to climb from 18 of them to saddles, and drove the bonds from 16 other starts, and found 10 paths, repeats included. 5 of the lowest paths were then tried in DFT. The record gives one that runs downhill from the gas if there is one, and otherwise the lowest, preferring those without side reactions. Each saddle has a negative curvature in DFT, and was followed down on both sides. A lower path, or another reaction altogether, may exist. Any barrier between the gas and the path's start wasn't searched for in DFT. Beside those counts, a second search from 32 new starts, with another learned potential, offered DFT two further paths. The path that is given came from it. The lowest product was also sought by a second search, from new starts. Adsorbed forms were then sought again, by 236 relaxations on PET-MAD, this time also keeping those in which a proton passes to a base. DFT relaxed 2 of the new forms, which gave the adsorbed complex.", "clusters": "A value “on a cluster” is the slab's in HSE06-D3(BJ), plus the named method's less HSE06-D3(BJ)'s on H17F3O9Si6, which is cut from each structure around the reacting atoms, with H on its 14 cut bonds. A gas is its own cluster. Those runs are PySCF's, all-electron and scalar-relativistic (X2C), with density fitting and no counterpoise correction. The functionals are in x2c-TZVPPall with added diffuse functions, and the VV10 and rVV10 terms are evaluated on densities that were converged without them. Whatever the cluster leaves out, such as most of a molecule's binding by dispersion, stays the hybrid's. As a test of the cut, the change from r²SCAN+rVV10 to HSE06-D3(BJ) in the barrier differs by 0.02 eV between cluster and slab, or 2% of that value. In six steps of deposition, ωB97M-V's values on a cluster lay a mean 0.07 eV (6%) from its values on the whole slab in our DFT code, mostly binding more, and 0.19 eV (25%) for one adsorption.", "zero_point_terms": "They are harmonic, from the vibrations of 11 atoms at and around the reacting bonds, with all the others held. DFT's are from central differences of 0.03 Å, which soften the turning of an X–H, so that a free H₂'s or HF's reads up to about 200i cm⁻¹. "}, "known_errors": ["Where 17 saddles from the same search were set against experiments, mostly for small molecules on silicon and metals, r²SCAN+rVV10's energy from the gas was off by 0.38 eV on average (70% of their mean size), and too low in 16. Against seven measured activation energies of eliminations from silanes, halodisilanes and germanes in the gas, r²SCAN+rVV10 with zero-point terms was off by 0.18 eV on average (8%), and missed our mark on the changes between like reactions (0.28 eV off, or about 100% of their mean size). On those molecules ωB97M-V (7%) and CCSD(T) (5%) met our marks. The highest step of one atom's removal didn't predict the measured activation energies of eight whole etches of Si and SiO₂, and missed our mark. Three of those, all by halogens or their atoms, had a stage for which no path to a stable product was found, and the other five were off by 0.8 eV on average (about 80%). These checks, and any counts of repeated searches, are from calculations in our DFT code, another code. The quickest 26 of 28 steps that were searched afresh in both codes had the same sort of outcome, though in one a search found only a part of the path. Their r²SCAN+rVV10 barriers and other energies differed by a mean 0.018 eV (under 2%), and by at most 0.05 eV but for two reaction energies (0.13 and 0.28 eV), whose searches probably found different products. The other 2 weren't compared.", "In a random 44 steps with a whole barrier, a harder search from another seed moved that by a mean 0.04 eV (3%), and lowered no highest saddle by over 0.05 eV, but in two it found only a barrier 0.3 or 0.5 eV (5 or 48%) higher. Of eight with a partial or stray path, it lowered one by 1.05 eV (75% of those barriers' mean). Of 11 with no barrier, it gave a saddle in one. ", "Energies are electronic ones, extrapolated to no smearing, with no zero-point, thermal or entropy terms and no spin–orbit coupling. They hold for this slab and coverage, and the slab's size wasn't varied for this case.", "A lower adsorbed form may still lie nearby. ", "A surface that earlier steps prepared may not be in its lowest form. "], "doubts": ["This is one patch of 1.5 nm² of one glass, whose sites differ from each other and from other patches'. It has strained small rings, and hollows about 5 Å deep. Its two silanols are a vicinal pair, with no hydrogen bond. One top Si is strongly flattened, and may be unusually reactive.", "Some of these results are doubtful; see the notes after them."], "reacting_bonds": {"mechanism_searched": "The reacting Si atom gains F, and the O atom from which it parts gains H. The proton goes by way of H₂O, which takes it and gives up one of its own.", "site_and_mechanism": "by a relay", "bonds_to_form": ["Si79–F97", "O99–H98", "O68–H100"], "bonds_to_break": ["F97–H98", "O99–H100", "Si79–O68"]}, "outcome": "Two saddles were found on the path.", "values": [{"quantity": "barrier", "definition": "The energy of saddle 2 less that of the adsorbed complex. It's the path's largest rise from a minimum to a later saddle. The path itself starts 0.37 eV above the latter, and no barrier between those two was calculated.", "eV": {"r²SCAN+rVV10": 0.97, "HSE06-D3(BJ)": 1.17, "rev-vdW-DF2": 1.04, "RPBE": 1.64, "ωB97M-V on a cluster": 1.12}, "agreement": "The slab's 3 methods with dispersion span 0.20 eV, or 21% of r²SCAN+rVV10's value.", "zero_point_term_to_add_eV": {"r²SCAN+rVV10": -0.03}}, {"quantity": "saddle's energy from the gas", "definition": "The energy of saddle 2 less that of the reactants apart. It's negative where the saddle lies below the gas's level.", "eV": {"r²SCAN+rVV10": -0.37, "HSE06-D3(BJ)": -0.04, "rev-vdW-DF2": -0.22, "RPBE": 0.99, "ωB97M-V on a cluster": -0.08}, "agreement": "The slab's 3 methods with dispersion agree on the sign, and span 0.33 eV, or 89% of r²SCAN+rVV10's value. RPBE, without dispersion, has the opposite sign to r²SCAN+rVV10.", "zero_point_term_to_add_eV": {"r²SCAN+rVV10": 0.15}}, {"quantity": "reverse barrier", "definition": "The energy of saddle 2 less that of the path's end. It's the largest such rise on the way back from the path's end.", "eV": {"r²SCAN+rVV10": 1.13, "HSE06-D3(BJ)": 1.32, "rev-vdW-DF2": 1.18, "RPBE": 1.79, "ωB97M-V on a cluster": 1.33}, "agreement": "The slab's 3 methods with dispersion span 0.19 eV, or 17% of r²SCAN+rVV10's value.", "zero_point_term_to_add_eV": {"r²SCAN+rVV10": -0.03}}, {"quantity": "adsorption energy", "definition": "The energy of the adsorbed complex less that of the reactants apart. It's negative where the gas binds, before it reacts. Only places near the reacting sites were searched.", "eV": {"r²SCAN+rVV10": -1.34, "HSE06-D3(BJ)": -1.21, "rev-vdW-DF2": -1.26, "RPBE": -0.64, "ωB97M-V on a cluster": -1.2}, "agreement": "The slab's 3 methods with dispersion agree on the sign, and span 0.13 eV, or 10% of r²SCAN+rVV10's value. RPBE, without dispersion, has the same sign as r²SCAN+rVV10.", "zero_point_term_to_add_eV": {"r²SCAN+rVV10": 0.18}}, {"quantity": "reaction energy", "definition": "The energy of the products apart less that of the reactants apart. It's negative where the step releases energy. The surface after was relaxed from this path's end, and may not be in its lowest form.", "eV": {"r²SCAN+rVV10": -0.89, "HSE06-D3(BJ)": -0.83, "rev-vdW-DF2": -0.85, "RPBE": -0.67, "ωB97M-V on a cluster": -0.87}, "agreement": "The slab's 3 methods with dispersion agree on the sign, and span 0.06 eV, or 7% of r²SCAN+rVV10's value. RPBE, without dispersion, has the same sign as r²SCAN+rVV10.", "zero_point_term_to_add_eV": {"r²SCAN+rVV10": 0.08}}, {"quantity": "reaction energy before anything leaves", "definition": "The energy of the path's end less that of the reactants apart.", "eV": {"r²SCAN+rVV10": -1.5, "HSE06-D3(BJ)": -1.36, "rev-vdW-DF2": -1.4, "RPBE": -0.8, "ωB97M-V on a cluster": -1.41}, "agreement": "The slab's 3 methods with dispersion agree on the sign, and span 0.14 eV, or 9% of r²SCAN+rVV10's value. RPBE, without dispersion, has the same sign as r²SCAN+rVV10.", "zero_point_term_to_add_eV": {"r²SCAN+rVV10": 0.18}}, {"quantity": "desorption energy of what leaves", "definition": "The energy of the products apart less that of the path's end. It includes the surface's relaxation afterwards, and no barrier to it was searched for.", "eV": {"r²SCAN+rVV10": 0.61, "HSE06-D3(BJ)": 0.54, "rev-vdW-DF2": 0.55, "RPBE": 0.13, "ωB97M-V on a cluster": 0.55}, "agreement": "The slab's 3 methods with dispersion agree on the sign, and span 0.07 eV, or 11% of r²SCAN+rVV10's value. RPBE, without dispersion, has the same sign as r²SCAN+rVV10.", "zero_point_term_to_add_eV": {"r²SCAN+rVV10": -0.1}}], "rate_constants": {"about": "log₁₀ of rates in s⁻¹ over one saddle at one site, by harmonic transition-state theory. Each takes its method's energies, and r²SCAN+rVV10's quantum vibrations of the atoms that the zero-point terms cover, with those under 50 cm⁻¹ raised to that. The spread is that of the methods with dispersion. It isn't the whole error, since tunnelling, other paths, anharmonic motion and the other atoms' entropy are left out. None is given where a barrier is too low for the theory, or from a molecule that the method binds by under 3kT. They haven't been checked against measurements, and aren't rates of growth or etching.", "tables": [{"of": "From the adsorbed complex over saddle 2. The molecule can desorb instead, so this doesn't rank gases by how readily they react. ", "rates": [{"celsius": 25, "log10_per_second": {"r²SCAN+rVV10": -4.4, "HSE06-D3(BJ)": -7.8, "rev-vdW-DF2": -5.6, "RPBE": -15.7, "ωB97M-V on a cluster": -6.9}, "spread_in_decades": 3.4}, {"celsius": 250, "log10_per_second": {"r²SCAN+rVV10": 2.1, "HSE06-D3(BJ)": 0.2, "rev-vdW-DF2": 1.5, "RPBE": -4.3, "ωB97M-V on a cluster": 0.7}, "spread_in_decades": 1.9}, {"celsius": 600, "log10_per_second": {"r²SCAN+rVV10": 5.6, "HSE06-D3(BJ)": 4.5, "rev-vdW-DF2": 5.2, "RPBE": 1.8, "ωB97M-V on a cluster": 4.8}, "spread_in_decades": 1.1}]}, {"of": "Backwards from the path's end over saddle 2. The molecule can desorb instead, so this doesn't rank gases by how readily they react.", "rates": [{"celsius": 25, "log10_per_second": {"r²SCAN+rVV10": -7.4, "HSE06-D3(BJ)": -10.6, "rev-vdW-DF2": -8.2, "RPBE": null, "ωB97M-V on a cluster": -10.8}, "spread_in_decades": 3.4}, {"celsius": 250, "log10_per_second": {"r²SCAN+rVV10": 0.2, "HSE06-D3(BJ)": -1.6, "rev-vdW-DF2": -0.3, "RPBE": null, "ωB97M-V on a cluster": -1.8}, "spread_in_decades": 2.0}, {"celsius": 600, "log10_per_second": {"r²SCAN+rVV10": 4.2, "HSE06-D3(BJ)": 3.1, "rev-vdW-DF2": 3.9, "RPBE": null, "ωB97M-V on a cluster": 3.0}, "spread_in_decades": 1.2}]}]}, "notes": ["Where two minima follow each other on the path, the saddle between them wasn't located. They can differ in conformation or in bonding.", "A separate search over sites and conformers found no product of this equation alone that lies more than 0.05 eV below this path's."], "states": {"about": "All of these are r²SCAN+rVV10's, unless a key names another method. An atom's number is its place in the cell, and a bonded neighbour is any atom within about 1.3 times the sum of the covalent radii, which at a saddle can be a mere contact. Energies count from the surface before the step, with any arriving gas far away. An imaginary wavenumber is from DFT's curvature along a direction that the optimiser's model gave, so its size is roughly a lower limit. Stiff vibrations are the harmonic ones above 1300 cm⁻¹, of the atoms around the reacting bonds alone. A slab's gap and edges are those of the whole thin slab at its k-points, surface states and underside included, so they aren't the material's own. Where a molecule has no bound empty level, its LUMO is a state of its box. The dipole is the whole cell's, and is positive where its positive end is on top. Bader's charges are from VASP's smooth valence density, in basins that critic2 found, and in tests lay up to 0.23 e from those of our DFT code (about 6% of Si's, and 10% of H's). ", "in_order": [{"state": "the surface before the step", "is": "a minimum", "lengths_Å": {"Si79–O68": 1.61}, "bonded_neighbours_Å": {"O68": "Si79 1.61, Si62 1.63", "Si79": "F95 1.58, F94 1.58, O70 1.59, O68 1.61"}, "bader_charges_e": {"O68": -1.62, "Si79": 3.26}, "gap_eV": {"r²SCAN+rVV10": 6.0, "HSE06-D3(BJ)": 7.12}, "band_edges_from_the_vacuum_eV": {"r²SCAN+rVV10": {"highest_filled": -8.19, "lowest_empty": -2.19}, "HSE06-D3(BJ)": {"highest_filled": -9.14, "lowest_empty": -2.01}}, "dipole_e_Å": -0.59, "angles_deg": {"Si79–O68–Si62": 130}}, {"state": "the first arriving gas", "is": "a molecule of HF", "lengths_Å": {"F97–H98": 0.92}, "stiff_vibrations_per_cm": [4055], "bonded_neighbours_Å": {"F97": "H98 0.92", "H98": "F97 0.92"}, "bader_charges_e": {"F97": -0.77, "H98": 0.77}, "homo_lumo_gap_eV": {"r²SCAN+rVV10": 9.72, "HSE06-D3(BJ)": 10.73}}, {"state": "the second arriving gas", "is": "a molecule of H₂O", "lengths_Å": {"O99–H100": 0.96}, "stiff_vibrations_per_cm": [1629, 3778, 3882], "bonded_neighbours_Å": {"O99": "H100 0.96, H101 0.96", "H100": "O99 0.96"}, "bader_charges_e": {"O99": -1.25, "H100": 0.62}, "homo_lumo_gap_eV": {"r²SCAN+rVV10": 7.19, "HSE06-D3(BJ)": 7.95}}, {"state": "the adsorbed complex", "is": "a minimum off the path, the lowest that was found with the gas whole, which may lie at another site", "energy_eV": -1.34, "lengths_Å": {"O99–H98": 1.46, "F97–H98": 0.99, "O99–H100": 0.96, "F97–H92": 1.69, "H101–O80": 1.76}, "stiff_vibrations_per_cm": [1665, 2705, 3385, 3808], "bonded_neighbours_Å": {"O80": "H96 0.97, Si75 1.64", "H92": "O91 0.98", "F97": "H98 0.99", "H98": "F97 0.99", "O99": "H100 0.96, H101 0.98", "H100": "O99 0.96", "H101": "O99 0.98"}, "bader_charges_e": {"O80": -1.49, "H92": 0.71, "F97": -0.81, "H98": 0.75, "O99": -1.28, "H100": 0.64, "H101": 0.69, "sum over the atoms from the gas": -0.01}, "gap_eV": {"r²SCAN+rVV10": 5.99, "HSE06-D3(BJ)": 7.11}, "dipole_e_Å": -0.2}, {"state": "the path's start", "is": "a minimum", "energy_eV": -0.97, "lengths_Å": {"Si79–F97": 2.73, "O99–H98": 1.51, "O68–H100": 5.67, "F97–H98": 0.97, "O99–H100": 0.96, "Si79–O68": 1.61}, "other_bonds_since_the_reactants": "O50–Si71 formed"}, {"state": "saddle 1", "is": "a saddle", "energy_eV": -0.89, "lengths_Å": {"Si79–F97": 2.1, "O99–H98": 1.29, "O68–H100": 5.1, "F97–H98": 1.07, "O99–H100": 0.96, "Si79–O68": 1.63}, "angles_deg": {"H98–F97–Si79": 144, "O68–Si79–F97": 81, "F97–H98–O99": 168, "H100–O99–H98": 111, "O99–H100–O68": 60, "Si79–O68–H100": 73}, "stiff_vibrations_per_cm": [1415, 1581, 1810, 3200, 3793], "bonded_neighbours_Å": {"O68": "Si62 1.62, Si79 1.63", "Si79": "F94 1.60, F95 1.63, F97 2.10, O70 1.61, O68 1.63", "F97": "H98 1.07, Si79 2.10", "H98": "F97 1.07", "O99": "H100 0.96, H101 1.00", "H100": "O99 0.96"}, "bader_charges_e": {"O68": -1.61, "Si79": 3.27, "F97": -0.82, "H98": 0.74, "O99": -1.28, "H100": 0.66}, "gap_eV": {"r²SCAN+rVV10": 5.87, "HSE06-D3(BJ)": 7.01}, "dipole_e_Å": -0.83, "other_bonds_since_the_reactants": "O50–Si71 formed"}, {"state": "intermediate 1", "is": "a minimum", "energy_eV": -0.96, "lengths_Å": {"Si79–F97": 1.78, "O99–H98": 1.05, "O68–H100": 4.94, "F97–H98": 1.35, "O99–H100": 0.97, "Si79–O68": 1.66}, "other_bonds_since_the_reactants": "O50–Si71 formed"}, {"state": "intermediate 2", "is": "a minimum", "energy_eV": -1.07, "lengths_Å": {"Si79–F97": 1.78, "O99–H98": 0.98, "O68–H100": 3.52, "F97–H98": 2.79, "O99–H100": 1.05, "Si79–O68": 1.66}, "other_bonds_since_the_reactants": "O50–Si71 formed"}, {"state": "saddle 2", "is": "a saddle", "energy_eV": -0.37, "lengths_Å": {"Si79–F97": 1.64, "O99–H98": 0.97, "O68–H100": 1.9, "F97–H98": 2.22, "O99–H100": 0.99, "Si79–O68": 1.77}, "angles_deg": {"H98–F97–Si79": 104, "O68–Si79–F97": 88, "F97–H98–O99": 107, "H100–O99–H98": 104, "O99–H100–O68": 170, "Si79–O68–H100": 89}, "stiff_vibrations_per_cm": [1664, 1710, 3317, 3749], "bonded_neighbours_Å": {"O68": "Si62 1.61, Si79 1.77", "Si79": "F95 1.63, F97 1.64, F94 1.70, O70 1.64, O68 1.77", "F97": "Si79 1.64", "H98": "O99 0.97", "O99": "H98 0.97, H100 0.99, H101 1.25", "H100": "O99 0.99"}, "bader_charges_e": {"O68": -1.59, "Si79": 3.28, "F97": -0.85, "H98": 0.7, "O99": -1.3, "H100": 0.69}, "gap_eV": {"r²SCAN+rVV10": 5.77, "HSE06-D3(BJ)": 6.91}, "dipole_e_Å": -0.92, "other_bonds_since_the_reactants": "O50–Si71 and O65–H101 formed, and O99–H101 parted"}, {"state": "the path's end", "is": "a minimum", "energy_eV": -1.5, "lengths_Å": {"Si79–F97": 1.58, "O99–H98": 0.96, "O68–H100": 0.98, "F97–H98": 2.12, "O99–H100": 1.81, "Si79–O68": 4.14}, "stiff_vibrations_per_cm": [1648, 3471, 3624, 3798], "bonded_neighbours_Å": {"O68": "H100 0.98, Si62 1.60", "Si79": "F94 1.57, F95 1.57, F97 1.58, O70 1.59", "F97": "Si79 1.58", "H98": "O99 0.96", "O99": "H98 0.96, H101 0.97", "H100": "O68 0.98"}, "bader_charges_e": {"O68": -1.48, "Si79": 3.28, "F97": -0.83, "H98": 0.65, "O99": -1.33, "H100": 0.68}, "gap_eV": {"r²SCAN+rVV10": 5.88, "HSE06-D3(BJ)": 6.98}, "dipole_e_Å": -0.24, "other_bonds_since_the_reactants": "O50–Si71 formed"}, {"state": "the surface after the step", "is": "a minimum", "lengths_Å": {"Si79–F97": 1.56, "O68–H100": 0.97, "Si79–O68": 3.77}, "stiff_vibrations_per_cm": [3744], "bonded_neighbours_Å": {"O68": "H100 0.97, Si62 1.61", "Si79": "F97 1.56, F94 1.57, F95 1.57, O70 1.60", "F97": "Si79 1.56", "H100": "O68 0.97"}, "bader_charges_e": {"O68": -1.49, "Si79": 3.28, "F97": -0.83, "H100": 0.69}, "gap_eV": {"r²SCAN+rVV10": 5.69, "HSE06-D3(BJ)": 6.81}, "band_edges_from_the_vacuum_eV": {"r²SCAN+rVV10": {"highest_filled": -7.56, "lowest_empty": -1.87}, "HSE06-D3(BJ)": {"highest_filled": -8.49, "lowest_empty": -1.68}}, "dipole_e_Å": -0.42, "other_bonds_since_the_reactants": "O50–Si71 formed"}, {"state": "the leaving gas", "is": "a molecule of H₂O", "lengths_Å": {"O99–H98": 0.96}, "stiff_vibrations_per_cm": [1632, 3778, 3882], "bonded_neighbours_Å": {"H98": "O99 0.96", "O99": "H98 0.96, H101 0.96"}, "bader_charges_e": {"H98": 0.6, "O99": -1.21}, "homo_lumo_gap_eV": {"r²SCAN+rVV10": 7.2, "HSE06-D3(BJ)": 7.95}}]}, "structures": {"about": "Positions in Å of the reacting groups and the atoms that hold them, with the vacuum along +z. The minima and saddles are r²SCAN+rVV10's. The slab is periodic in its plane, so two bonded atoms may be printed a cell apart.", "the path's start": "Si62 13.12 6.20 12.83; O65 10.39 1.60 13.36; O68 11.55 5.97 13.17; O70 9.51 5.03 14.75; Si79 10.72 6.06 14.55; F94 11.64 6.05 15.83; F95 10.06 7.52 14.58; F97 12.20 3.77 14.72; H98 12.28 2.87 15.07; O99 12.32 1.38 15.32; H100 13.19 0.97 15.27; H101 11.84 1.15 14.50", "saddle 1": "Si62 13.12 6.21 12.83; O65 10.38 1.61 13.36; O68 11.54 6.01 13.15; O70 9.51 4.91 14.76; Si79 10.78 5.89 14.58; F94 11.60 6.11 15.94; F95 10.04 7.34 14.58; F97 11.93 4.14 14.67; H98 11.97 3.16 15.09; O99 12.04 1.90 15.34; H100 12.95 1.59 15.25; H101 11.53 1.59 14.54", "saddle 2": "Si62 13.10 6.16 12.87; O65 10.41 1.77 13.33; O68 11.64 5.69 13.38; O70 9.59 5.12 14.80; Si79 10.82 6.22 14.85; F94 10.34 6.99 16.28; F95 10.48 7.62 14.09; F97 12.04 5.56 15.71; H98 11.66 3.38 15.57; O99 11.87 3.12 14.66; H100 11.90 3.98 14.17; H101 11.03 2.39 14.09", "the path's end": "Si62 12.96 6.18 12.70; O65 10.30 1.69 13.38; O68 11.37 6.05 12.61; O70 7.89 6.48 15.73; Si79 9.28 7.21 15.99; F94 9.08 8.43 16.96; F95 9.90 7.73 14.65; F97 10.29 6.23 16.69; H98 10.59 4.55 15.43; O99 10.23 4.41 14.54; H100 10.91 5.46 13.25; H101 10.10 3.45 14.46"}, "notes_on_the_results": {"doubts": ["By the surface after the step, O50–Si71 formed too. The equation doesn't show that, and the energies include it."]}, "run_times": ["search for the lowest product with the learned potential PET-MAD and D3(BJ), 3 runs (96 to 101 atoms): 428 to 691 s each on 16 vCPUs (AMD EPYC, Intel Xeon).", "relaxations with the learned potential PET-MAD and D3(BJ) (96 atoms): 351 s on 8 vCPUs (AMD EPYC).", "search for the step's paths with the learned potential PET-MAD and D3(BJ) (101 atoms): 7,659 s on 16 vCPUs (AMD EPYC).", "starts for a second search with the learned potential PET-MAD and D3(BJ) (101 atoms): 506 s on 8 vCPUs (AMD EPYC).", "searches for saddles and their ends with a learned potential, and not DFT (101 atoms): 264 s on one shared H100.", "single points on a second search's paths with the learned potential PET-MAD and D3(BJ) (101 atoms): 195 s on 4 vCPUs (AMD EPYC).", "first guesses at the step's saddles with the learned potential PET-MAD and D3(BJ) (98 atoms): 570 s on 16 vCPUs (AMD EPYC).", "relaxations with a learned potential, and not DFT (98 atoms): 80 s on one shared H100.", "checks of the proposed structures with the learned potential PET-MAD and D3(BJ) (98 atoms): 33 s on 8 vCPUs (AMD EPYC).", "search for adsorbed complexes with the learned potential PET-MAD and D3(BJ), 2 runs (101 atoms): 642 to 643 s each on 16 vCPUs (Intel Xeon).", "single points of a molecule or a capped cluster in HSE06-D3(BJ), ωB97M-V, r²SCAN+rVV10, in a triple-zeta basis, in PySCF, 6 runs (30 to 35 atoms): 353 to 592 s each on 16 vCPUs (AMD EPYC, Intel Xeon).", "single points of a molecule or a capped cluster in HSE06-D3(BJ), ωB97M-V, r²SCAN+rVV10, in a triple-zeta basis, in PySCF, 3 runs (2 to 3 atoms): 8 to 12 s each on 8 vCPUs (AMD EPYC)."]}